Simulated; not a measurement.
{"formula": "K2CuVS4", "space_group": "Fddd", "property": "phonon spectrum", "method": {"name": "harmonic phonons by finite displacements in r²SCAN+rVV10", "program": "The DFT code for the forces and phonopy 4.13 for the interpolation, with our own scripts for the force constants and sums", "known_error": "In our tests of r²SCAN on insulators without moments, the highest optical frequency at Γ, without any longitudinal shift, was typically 1.3% from the measured one (91 crystals) and the entropy at 298 K 1.2% (62), with nine in ten within about 6 and 4%, but one soft polar mode was 30% too low."}, "notes": ["The force constants are from frozen waves at 5 distinct wavevectors, on a superlattice that is at least 10 Å across.", "The LO–TO splitting is from Born charges and ε∞ found by perturbation theory with r²SCAN.", "The optical frequencies at Γ are without the shift of the longitudinal modes.", "The sums over the modes are given whether or not the crystal survives to each temperature, and leave out anharmonicity and thermal expansion.", "An instability between the calculated wavevectors could be missed, as could a weak one to a uniform strain.", "The Debye temperature is that of a Debye spectrum with the same mean frequency, and can lie far from the usual one, which rests on the sound waves.", "The dispersion's lines are in the reciprocal axes of the conventional cell, and run from Γ up to the wave that doubles the primitive cell. A point with * is interpolated, which is least sure for the lowest branches, and can make a real mode imaginary. At ζ = 0 the longitudinal modes have their shift for that direction.", "Wavevectors q are in the reciprocal axes of the conventional cell. After ≡ comes the shortest equivalent one.", "The remaining notes are on the crystal's structure and ground state.", "r²SCAN+rVV10 puts Cu's and Ag's filled d levels too high, so such a compound's gap is typically 0.6 to 1.1 eV too narrow, and can close."], "values": {"has_imaginary_modes": false, "highest_frequency_cm-1": 503, "optical_frequencies_at_gamma_cm-1": [37, 38, 54, 65, 70, 86, 89, 96, 97, 105, 107, 112, 117, 118, 120, 123, 123, 127, 127, 128, 131, 186, 188, 188, 189, 191, 200, 208, 212, 244, 245, 249, 250, 286, 286, 295, 297, 415, 420, 470, 472, 478, 478, 482, 492], "highest_longitudinal_frequency_at_gamma_cm-1": 503, "frequencies_at_zone_boundary_cm-1": {"q = (0, 0, 1)": [19, 19, 31, 31, 51, 51, 60, 60, 86, 86, 102, 102, 105, 105, 109, 109, 119, 119, 122, 122, 130, 130, 141, 141, 188, 188, 190, 190, 192, 192, 211, 211, 246, 246, 249, 249, 286, 286, 296, 296, 417, 417, 471, 471, 480, 480, 491, 491], "q = (0, 1, 0)": [44, 44, 53, 53, 69, 69, 70, 70, 84, 84, 92, 92, 106, 106, 107, 107, 120, 120, 121, 121, 124, 124, 139, 139, 180, 180, 185, 185, 195, 195, 211, 211, 246, 246, 250, 250, 286, 286, 298, 298, 416, 416, 471, 471, 488, 488, 489, 489], "q = (1, 0, 0) ≡ (0, 1, 1)": [45, 45, 54, 54, 71, 71, 72, 72, 79, 79, 96, 96, 101, 101, 109, 109, 117, 117, 123, 123, 132, 132, 132, 132, 179, 179, 186, 186, 195, 195, 211, 211, 246, 246, 250, 250, 286, 286, 299, 299, 416, 416, 470, 470, 487, 487, 489, 489], "q = (1/2, 1/2, 1/2)": [54, 56, 65, 66, 73, 73, 76, 76, 80, 88, 93, 97, 101, 107, 111, 114, 118, 122, 123, 125, 129, 133, 163, 163, 171, 172, 175, 176, 197, 198, 201, 206, 249, 249, 251, 252, 268, 269, 310, 312, 415, 418, 476, 478, 480, 483, 489, 501]}, "dispersion_cm-1": {"(ζ, 0, 0)": {"ζ = 0": [0, 0, 0, 37, 38, 54, 65, 70, 86, 89, 97, 99, 105, 107, 112, 117, 120, 123, 123, 126, 127, 127, 128, 131, 186, 188, 188, 189, 191, 200, 212, 212, 244, 245, 249, 250, 286, 286, 295, 297, 415, 420, 472, 478, 478, 482, 492, 503], "ζ = 1/2*": [50, 58, 65, 68, 71, 72, 76, 76, 79, 87, 98, 98, 101, 107, 107, 113, 117, 123, 123, 129, 129, 130, 163, 164, 171, 172, 175, 178, 196, 197, 200, 207, 249, 249, 251, 252, 268, 269, 310, 312, 415, 418, 475, 476, 481, 487, 488, 500], "ζ = 1": [45, 45, 54, 54, 71, 71, 72, 72, 79, 79, 96, 96, 101, 101, 109, 109, 117, 117, 123, 123, 132, 132, 132, 132, 179, 179, 186, 186, 195, 195, 211, 211, 246, 246, 250, 250, 286, 286, 299, 299, 416, 416, 470, 470, 487, 487, 489, 489]}, "(0, ζ, 0)": {"ζ = 0": [0, 0, 0, 37, 38, 54, 65, 70, 89, 90, 96, 97, 105, 107, 112, 117, 118, 121, 123, 123, 127, 128, 131, 150, 187, 188, 188, 189, 191, 200, 208, 212, 244, 245, 249, 251, 286, 286, 295, 297, 415, 420, 470, 478, 478, 482, 490, 492], "ζ = 1/2*": [22, 33, 47, 49, 54, 58, 62, 67, 91, 91, 93, 94, 103, 106, 108, 113, 119, 120, 122, 123, 124, 126, 135, 147, 184, 184, 186, 186, 192, 198, 209, 212, 245, 246, 249, 250, 286, 286, 297, 298, 415, 418, 471, 474, 483, 485, 490, 490], "ζ = 1": [44, 44, 53, 53, 69, 69, 70, 70, 84, 84, 92, 92, 106, 106, 107, 107, 120, 120, 121, 121, 124, 124, 139, 139, 180, 180, 185, 185, 195, 195, 211, 211, 246, 246, 250, 250, 286, 286, 298, 298, 416, 416, 471, 471, 488, 488, 489, 489]}, "(0, 0, ζ)": {"ζ = 0": [0, 0, 0, 37, 38, 54, 65, 70, 86, 89, 96, 102, 105, 107, 112, 117, 118, 120, 123, 127, 127, 128, 131, 143, 186, 188, 188, 189, 191, 200, 208, 212, 245, 246, 249, 250, 286, 286, 295, 297, 415, 420, 470, 472, 478, 482, 491, 492], "ζ = 1/2*": [12, 12, 28, 35, 35, 55, 64, 65, 86, 87, 98, 103, 105, 106, 111, 113, 118, 119, 120, 125, 129, 131, 135, 143, 188, 188, 188, 189, 190, 197, 209, 212, 246, 246, 249, 250, 286, 286, 295, 297, 416, 419, 470, 471, 479, 481, 491, 492], "ζ = 1": [19, 19, 31, 31, 51, 51, 60, 60, 86, 86, 102, 102, 105, 105, 109, 109, 119, 119, 122, 122, 130, 130, 141, 141, 188, 188, 190, 190, 192, 192, 211, 211, 246, 246, 249, 249, 286, 286, 296, 296, 417, 417, 471, 471, 480, 480, 491, 491]}}, "density_of_states": {"bin_width_cm-1": 40, "percent_of_modes": [1, 14, 22, 12, 13, 4, 11, 5, 0, 0, 4, 5, 8]}, "mean_frequency_cm-1": 203, "mean_frequency_by_element_cm-1": {"K": 105, "Cu": 142, "V": 320, "S": 237}, "debye_temperature_of_the_mean_frequency_K": 389, "widest_gap_cm-1": 103, "branch_groups": [{"branches": 24, "range_cm-1": [0, 164], "kinetic_energy_percent": {"K": 49, "S": 29, "Cu": 15}}, {"branches": 8, "range_cm-1": [171, 212], "kinetic_energy_percent": {"S": 68, "Cu": 15, "V": 15}}, {"branches": 4, "range_cm-1": [244, 252], "kinetic_energy_percent": {"S": 80, "Cu": 19}}, {"branches": 2, "range_cm-1": [268, 286], "kinetic_energy_percent": {"S": 88, "Cu": 11}}, {"branches": 2, "range_cm-1": [295, 312], "kinetic_energy_percent": {"S": 88}}, {"branches": 2, "range_cm-1": [415, 420], "kinetic_energy_percent": {"S": 99}}, {"branches": 6, "range_cm-1": [470, 503], "kinetic_energy_percent": {"V": 51, "S": 48}}], "zero_point_energy_meV_per_atom": 37.7, "vibrational_free_energy_meV_per_atom": {"50 K": 37, "100 K": 33, "200 K": 14, "298 K": -15, "600 K": -145, "1000 K": -376}, "vibrational_entropy_J_per_K_mol_atoms": {"50 K": 4.1, "100 K": 11.7, "200 K": 23.9, "298 K": 32.5, "600 K": 49.0, "1000 K": 61.5}, "isochoric_heat_capacity_J_per_K_mol_atoms": {"50 K": 7.6, "100 K": 14.4, "200 K": 20.3, "298 K": 22.5, "600 K": 24.3, "1000 K": 24.7}, "isochoric_specific_heat_at_298_K_J_per_g_K": 0.561, "mean_on_site_force_constant_N_per_m": {"K": 27, "Cu": 100, "V": 400, "S": 139}, "rms_displacement_along_one_axis_at_298_K_Å": {"K": 0.155, "Cu": 0.132, "V": 0.104, "S": 0.13}, "rms_displacement_along_one_axis_at_0_K_Å": {"K": 0.067, "Cu": 0.052, "V": 0.044, "S": 0.058}, "rms_displacement_by_axis_at_298_K_Å": {"K": {"a": 0.16, "b": 0.155, "c": 0.149}, "Cu": {"a": 0.095, "b": 0.14, "c": 0.153}, "V": {"a": 0.086, "b": 0.111, "c": 0.113}, "S": {"a": 0.112, "b": 0.139, "c": 0.138}}}, "structure": {"origin_choice": 2, "cell": {"a": 5.378, "b": 12.738, "c": 22.366}, "sites": [["K", "16g", 0.125, 0.125, 0.4454], ["Cu", "8a", 0.125, 0.125, 0.125], ["V", "8b", 0.125, 0.125, 0.625], ["S", "32h", 0.1068, 0.2762, 0.9306]], "relaxed_in": "r²SCAN+rVV10", "starting_structure": "a calculated one from the Materials Project"}, "ground_state": {"method": "r²SCAN+rVV10", "program": "dft", "energy_above_hull_meV_per_atom": 0, "magnetic_order": "none"}, "notes_on_the_results": {"notes": ["The zone's boundary is listed only where a wave doubles the cell. The softest mode there has 41% of its kinetic energy on S, 22% on K, 21% on Cu and 16% on V."]}, "run_times": {"this_property": ["r²SCAN+rVV10 single point (16 atoms, 96 k-points): 42 s on 4 vCPUs (AMD EPYC).", "r²SCAN+rVV10 single point, 59 runs: from 17 s (16 atoms, 96 k-points) to 54 s (32 atoms, 48 k-points) on 16 vCPUs, summing to 35 min.", "r²SCAN DFPT permittivity and Born charges with their ground state (16 atoms, 48 k-points, further k-points of its own for the field's response): 14 s on 16 vCPUs (AMD EPYC).", "phonopy, phonon spectrum and thermal properties from given force constants (16 atoms): 7 s on 4 vCPUs (AMD EPYC).", "phonopy, phonon density of states from given force constants (16 atoms): 5 s on 4 vCPUs (AMD EPYC).", "phonopy, phonon dispersion from given force constants (16 atoms): 2 s on 4 vCPUs (AMD EPYC).", "Together these used 9.5 vCPU-hours."]}}